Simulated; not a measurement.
{"title": "A radical breaks one of a surface atom's bonds (the etchant: CF₃; the surface: α-quartz SiO₂(0001) with 9.7 F per nm²; the site: 1; the bond: to *O (a back bond); the atom's end groups: F₂; the atom's bonds to the solid: 2; the atom that the radical attacks: its neighbour)", "sort": "a radical breaks one of a surface atom's bonds", "series": [{"series": "A radical breaks one of a surface atom's bonds (the surface: α-quartz SiO₂(0001) with 9.7 F per nm²; the site: 1; the bond: to *O (a back bond); the atom's end groups: F₂; the atom's bonds to the solid: 2; the atom that the radical attacks: its neighbour)", "what_changes": "the etchant", "here": "CF₃"}, {"series": "A radical breaks one of a surface atom's bonds (the etchant: CF₃; the surface: α-quartz SiO₂(0001) with 9.7 F per nm²; the site: 1; the bond: to *O (a back bond); the atom's end groups: F₂; the atom's bonds to the solid: 2)", "what_changes": "the atom that the radical attacks", "here": "its neighbour"}, {"series": "A radical breaks one of a surface atom's bonds (the etchant: CF₃; the atom's end groups: F₂; the atom's bonds to the solid: 2; the atom that the radical attacks: its neighbour; the kind of bond: one to the solid)", "what_changes": "the surface and its site", "here": "α-quartz SiO₂(0001) with 9.7 F per nm²; site 1; (*O)₂SiF₂; bond to *O (a back bond)"}, {"series": "A radical breaks one of a surface atom's bonds (the etchant: CF₃; the surface: α-quartz SiO₂(0001) with 9.7 F per nm²; the site: 1; the atom's end groups at first: F₂; the atom that the radical attacks: its neighbour; the kind of bond: one to the solid; the earlier steps' gas: HF)", "what_changes": "the number of earlier steps on that atom", "here": "0, (*O)₂SiF₂, bond to *O (a back bond)"}], "method": "The structures were to be converged with r²SCAN+rVV10 on a slab, in VASP 6.6.1, after any search for them with a learned potential.", "no_result": "The search hadn't ended after 322 DFT calculations. Nor did the potential find a product that holds together.", "run_times": ["search for the step's paths with the learned potential PET-MAD and D3(BJ) (137 atoms): 4,545 s on 16 vCPUs (AMD EPYC).", "starts for a second search with the learned potential PET-MAD and D3(BJ) (137 atoms): 619 s on 8 vCPUs (AMD EPYC).", "searches for saddles and their ends with a learned potential, and not DFT (137 atoms): 113 s on one shared H100.", "r²SCAN+rVV10 relaxation in VASP, with the learned potential PET-MAD choosing the steps, 4 runs (133 to 137 atoms): 576 to 11,176 s each on 32 vCPUs (AMD EPYC).", "r²SCAN+rVV10 single point in VASP, after a rough start in RPBE, 3 runs (133 to 137 atoms): 344 to 568 s each on 32 vCPUs (AMD EPYC, Intel Xeon).", "r²SCAN+rVV10 relaxation of a molecule in VASP, with the learned potential PET-MAD choosing the steps (4 atoms): 1,309 s on 8 vCPUs (Intel Xeon).", "r²SCAN+rVV10 single point of a molecule in VASP, after a rough start in RPBE (4 atoms): 210 s on 8 vCPUs (Intel Xeon).", "r²SCAN+rVV10 search for saddles and their ends in VASP, with the learned potential PET-MAD choosing the steps (137 atoms): 86,425 s on 32 vCPUs (AMD EPYC).", "search for the lowest product with the learned potential PET-MAD and D3(BJ) (137 atoms): 556 s on 16 vCPUs (AMD EPYC).", "search for open lines to the bond with the learned potential PET-MAD and D3(BJ) (137 atoms): 2,490 s on 16 vCPUs (AMD EPYC).", "r²SCAN+rVV10 search for a direct attack in VASP, with the learned potential PET-MAD choosing the steps, 5 runs (137 atoms): 8,200 to 24,252 s each on 32 vCPUs (AMD EPYC)."]}